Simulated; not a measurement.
{"formula": "Na4Fe2O5", "space_group": "P2_1/c", "property": "orbital make-up of the electronic states", "method": {"name": "r²SCAN+U (U = 2.5 eV on Fe), with Löwdin's projections of the states", "program": "our DFT code", "known_error": "In our tests on eleven compounds of Cr to Ni, VASP's U, which acts on other orbitals than our DFT code's, gave the d states 1 to 9 points more of the valence edge, in one made the lowest empty state another band's, and moved the d states' centre up by up to 0.4 eV and the anion's p down by up to 0.6 in the five where those were compared, while another choice of orbitals often changes a share by 10 to 60% of itself."}, "notes": ["Our DFT code projects the states on free atoms' orbitals, made orthogonal by Löwdin's method, and our own script averages over energy, so counts and shares are approximate.", "A shell's centre is the mean energy of the middle 80% of its filled states, over all its element's atoms, and its marks are the means around their 10% and 90% points. Its count includes its share of the bonds, so a formally empty shell has one too.", "What a shell has below the lowest energy that is counted, as in the 2s bands of N, O and F, is left out, so its count can be short.", "Energies are from the valence-band top, and states are counted down to −12 eV. A shell may have gaps between its marks, so its centre is a mean and needn't be a level. Weight in a distant band can pull a mark far out, and the centre too.", "The U lowers the filled states of the shell that it acts on and raises the empty ones, so these figures depend on its size.", "The shares of the highest filled and the lowest empty state are means over any states that are degenerate with them. Those within 0.3 eV can differ, since a flatter band nearby can outweigh that state.", "The remaining notes are on the crystal's structure and ground state.", "In our tests on oxides, the gap in r²SCAN with a U missed measured ones by 0.5 eV on average, and was about as often too wide as too narrow.", "r²SCAN+U can choose the wrong magnetic order, or give one to a crystal that really has none."], "caution": "Some of these results are doubtful; see the notes after them.", "structure": {"cell": {"a": 9.084, "b": 5.669, "c": 12.959, "beta": 118.18}, "sites": [["Na", "4e", 0.1064, 0.1142, 0.1239], ["Na", "4e", 0.2006, 0.5924, 0.0382], ["Na", "4e", 0.3038, 0.0732, 0.9647], ["Na", "4e", 0.3717, 0.6196, 0.8669], ["Fe", "4e", 0.0416, 0.6144, 0.1987], ["Fe", "4e", 0.4557, 0.1589, 0.797], ["O", "4e", 0.0513, 0.2398, 0.9447], ["O", "4e", 0.0807, 0.6697, 0.8213], ["O", "4e", 0.2573, 0.5123, 0.241], ["O", "4e", 0.3903, 0.0645, 0.2025], ["O", "4e", 0.4676, 0.7396, 0.0519]], "relaxed_in": "r²SCAN+U (U = 2.5 eV on Fe)", "starting_structure": "a measured one from the Crystallography Open Database"}, "values": {"filled_shells": {"Fe 3d": {"electrons_per_atom": 5.8, "centre_eV": -4.88, "lower_mark_eV": -6.2, "upper_mark_eV": -1.1}, "O 2p": {"electrons_per_atom": 5.2, "centre_eV": -2.18, "lower_mark_eV": -4.8, "upper_mark_eV": -0.6}}, "shares_within_0.3_eV_of_the_valence_band_top_percent": {"O 2p": 77, "Fe 3d": 20, "the rest": 4}, "shares_within_0.3_eV_of_the_conduction_band_bottom_percent": {"Fe 3d": 48, "O 2p": 8, "the rest": 44}, "shares_of_the_highest_filled_state_percent": {"O 2p": 79, "Fe 3d": 18, "the rest": 3}, "shares_of_the_lowest_empty_state_percent": {"Fe 3d": 14, "O 2p": 3, "the rest": 83}}, "ground_state": {"method": "r²SCAN+U", "program": "our DFT code", "energy_above_hull_meV_per_atom": 9, "magnetic_order": "antiferromagnetic"}, "notes_on_the_results": {"notes": ["The rest of the states lies in shells that aren't named, such as most elements' outer s, or in no orbital, as between the atoms. At the conduction-band bottom it is so large that the named shells are a poor description. Most metals' empty p shells aren't projected on, so their neighbours' counts and shares take in part of that weight."]}, "run_times": {"this_property": ["Our DFT code, r²SCAN+U single point with density of states (44 atoms, 45 k-points, 350-point k-mesh for the density of states, spin-polarised): 10 min on 16 vCPUs (AMD EPYC)."]}}